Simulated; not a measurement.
{"title": "Selective deposition: Ru(tmm)(CO)₃ [tricarbonyl(trimethylenemethane)ruthenium] on a layer of the inhibitor aniline on bare Mo(110)", "layer": {"each_molecule_binds_by": "aniline → C₆H₆N* + ½ H₂", "molecules_in_the_full_cell": 4, "molecules_per_nm2": 2.6, "note": "The layer is taken as given here, whether or not it would form and last at a process's temperature."}, "notation": "A star marks what is bound to the surface, and an inhibitor's group is written as its formula in square brackets.", "series": [{"series": "Selective deposition: Ru(tmm)(CO)₃ [tricarbonyl(trimethylenemethane)ruthenium] on a layer of aniline on each surface", "what_changes": "the surface"}, {"series": "Selective deposition: each precursor on a layer of aniline on bare Mo(110)", "what_changes": "the precursor"}, {"series": "Selective deposition: Ru(tmm)(CO)₃ [tricarbonyl(trimethylenemethane)ruthenium] on a layer of each inhibitor on bare Mo(110)", "what_changes": "the inhibitor"}], "method": {"slab": "The slab was cut from the bulk crystal, with 4 atomic layers. The lowest 2 are held at the bulk's places. Its pattern was then repeated in a wider cell. Learned potentials proposed the layer's packing. For this record DFT relaxed all but the 44 held atoms of the slab's 140 (Mo₈₈C₂₄H₂₄N₄), in a periodic cell of 12.96 by 13.34 Å at 117° (1.54 nm²) that is 27.5 Å high. Those atoms and that height are the full layer's.", "dft": "Plane-wave PAW DFT, with a cutoff of 540 eV (around which the plane waves fade out), a 2×2 mesh of k-points shifted from Γ by 0.5 and 0.5 of a step, Gaussian smearing of 0.2 eV and a dipole correction. Each gas is one molecule in a box, at the same cutoff. Structures were converged on r²SCAN+rVV10's own forces, to 0.05 eV/Å, or at worst 0.1, unless a doubt says otherwise, by our optimiser, in which a learned potential only chooses the next point. Each energy is then a single point with a search for lower electronic states, magnetic ones included. The values in optB88-vdW and rev-vdW-DF2 are such single points on r²SCAN+rVV10's structures, and not those methods' own minima or saddles.", "search": "The structures were proposed by the potential PET-MAD (PET-MAD-S 1.6, learned from r²SCAN without spin), with D3(BJ) added. For binding, the whole precursor was dropped on the layer from up to 32 starts, and the lowest were briefly annealed with the layer. A reaction's own start counts as bound too, unless the potential's way in to it has a hump that would hinder it. A lower start behind such a hump is noted, or listed as a reaction if it binds by over 1.8 eV. Each search's energies count from the lowest, in DFT, of a few forms of the layer alone, among them any lower one that it had itself made. These reactions were searched, unless a note says otherwise: the sort that is fastest on the clean face and up to two others, at the roomiest places that the layer leaves, and the likeliest of a few sorts of attack on the inhibitor. For each, the precursor was lowered into the layer from up to 32 starts, held with its bonds half made, and annealed. The lowest structures were climbed to saddles, or scanned along those bonds. Where the top was low, the precursor was also drawn back out by stages, to look for a higher point on its way in. DFT then converged the best path's top and its products, but didn't follow the path between them. A saddle has a negative curvature in DFT along the reacting bonds, and may have soft unstable motions besides. Where none was reached, the top is a structure that springs held, without the springs' energy, which can lie above or below the true saddle. Where the way in has a top too, the values are for the one whose free energy at 500 K is estimated to be higher, and each rate takes whichever is higher by its own method and temperature. A second learned potential also annealed some of the best structures, and its structure is used where DFT found that clearly lower. A lower pose or path, or another reaction altogether, may exist.", "warnings": "The optimiser's points go through the program's interface for dynamics, which can warn of a trajectory's energy whenever the search jumps to an unrelated structure. A real change of electronic state at a given structure shows against its single point, and is then listed as a doubt.", "states": "All of these are r²SCAN+rVV10's, unless a key names another method. An atom's number is its place in the cell, and a bonded neighbour is any atom within about 1.3 times the sum of the covalent radii, which at a saddle can be a mere contact. Energies count from the surface before the step, with any arriving gas far away. The dipole is the whole cell's, and is positive where its positive end is on top. The room above a site is the mean distance to the inhibitors' nearest heavy atom from points 1.5, 3 and 4.5 Å above it, each counted up to 6 Å. Positions are those of the precursor and the atoms that hold it, with the vacuum along +z.", "rates": "Rates are by transition-state theory, from each named method's energies on r²SCAN+rVV10's structures, with a value for each temperature. The spread is the range of the methods' logarithms. rev-vdW-DF2 and optB88-vdW are close kin, so their agreement shows little. Gases are ideal, with their translation, rigid rotation, symmetry number and spin. Estimated vibrations come from a rule of ours, which turns a gas's rigid motions into soft vibrations and is fitted to calculated ones, so their prefactors are only typical ones. On 919 calculated states, most of them outside that fit, it misses the free energy's thermal part by 12% on average (about 13-fold in a rate at 280 °C), and by far more with bulky ligands, so it's shifted to match a like calculated state where there is one. For a bulky precursor that is bonded or reacting on an insulator's layer, that shift instead comes from fits of ours to how tightly its structure is held, made on about 4,000 calculated states. With each face left out in turn, they miss those states' thermal part by 5% on average (about threefold in a rate at 250 °C). They're less sure in the most crowded states, and at a top that is no saddle. On a conductor's layer the same fits are used, and are less sure, since they were made on insulators. They're corrected there by half of their mean miss on the clean face, for that precursor or else for others. Every site is taken to cover 0.2 nm², to match the calculated one, to ignore its neighbours and to trap each molecule that strikes it while it's empty. Desorption follows from that by detailed balance. “At once” marks a constant over kT/h, about 10¹³ s⁻¹, where this theory fails and no spread is given. A reaction's rate is how fast an unreacted site is converted for good, if that were its only reaction. A product can fall back until its by-product leaves, or until a further step uses it up, which is assumed to take a second. Only the time that a site spends unreacted is counted, so a rate can exceed that step's. An H atom that splits off an arriving molecule on a metal is assumed not to return. The rate includes the wait for a molecule, so it can't exceed the collisions, and methods that all reach that limit may still differ on the barrier. Tunnelling, other conformers and a weakly bound molecule's free gliding are left out, so the spread isn't the whole error. These are single steps on an ideal face, and not rates of growth."}, "known_errors": ["This method's transition states missed our check against measurements: r²SCAN+rVV10 put 18 of 19, mostly of small molecules on silicon and metals, lower against the gas than experiments do, and was off by 0.38 eV on average (76% of their mean size, or 3.7 decades in a rate at 250 °C), and rev-vdW-DF2 by 0.30 eV (59%). A second check judged r²SCAN+rVV10's mean errors by pass marks that we fixed beforehand. Its measurements are mostly of small molecules, and its desorptions mostly of weakly bound ones, near 200 K. The 55 free-energy barriers to desorption from metals were 22% off, mostly too high, which passes, but is no better than guessing one value for all (rev-vdW-DF2 was 30% off, mostly too low, and misses). Without Au and Ag r²SCAN+rVV10's error is 32%, which would miss. The 31 on bare oxides and graphite were 18% off, which passes (rev-vdW-DF2 was 29% off, and misses). The 20 prefactors of desorption were 1.5 decades off, mostly too high, which only just passes, but is no better than guessing one value for all. The 16 free-energy barriers to a first reaction on metals were 26% off, mostly too low, which misses (rev-vdW-DF2 was 26% off, mostly too low, and misses). The 14 free-energy barriers to a layer's decomposition on metals were 51% off, mostly too high, which misses, and is no better than guessing one value for all (rev-vdW-DF2 was 50% off, and misses). The worst was four times too high, in a perfect layer that left its fragments no free site, and 3 more layers gave no value. The 10 chances that a precursor reacts at a collision were 4.2 decades off, too high in 8, which misses, and is no better than guessing one value for all (rev-vdW-DF2 was 4.0 decades off, too high in 8, and misses). About half of those references are our estimates from the dose that saturates a face, whereas the calculation is for its best site. The 12 chances that H₂ or CH₄ reacts at a collision with a metal were 1.6 decades off, too high in 12, which passes (rev-vdW-DF2 was 1.0 decades off, too high in 10, and passes). The 43 full layers' densities were 27% off, which misses. On metals the outcome was right for 42 of 43 molecules that react on heating, and 18 of 27 that leave whole, which misses. Another 5 of its slowest cases hadn't ended. No rate was checked for a precursor of Mo, Ru or Hf, on a native oxide, or for any precursor on a layer.", "The layer is one packing in a small periodic cell, on an ideal slab, and a missing molecule repeats in every cell. A real layer has a range of gaps, and boundaries and dirt, and can spread aside to make room. A co-reactant can also change it, as by hydrolysing a silane's remaining ligands. So these numbers don't say whether a real film grows. No barrier in a layer has been checked against a measurement.", "Forty cases on layers were searched again, from another seed and with twice the effort. In r²SCAN+rVV10, 76 bound states moved by 0.06 eV on average (5% of the binding), and three were lower by 0.2 to 0.9 eV. 126 reactions' tops moved by 0.15 eV (13% of their mean distance from the gas's level): 12 were lower by 0.2 to 1.3 eV, and 14 higher by 0.2 to 1.0. So the fastest rate at 250 °C moved over a hundredfold on 17 of 75 faces. Both searches share their potentials and their rules for sites, and can miss the same path.", "Outside the rates, energies are electronic ones, extrapolated to no smearing, with no zero-point, thermal or entropy terms and no spin–orbit coupling. They hold for this slab and coverage, and the slab's size wasn't varied for this case.", "These are calculated steps on ideal slabs, and no forecast of whether or where a film grows, even where the methods agree. A rule that we built on such steps called 22 of 50 published cases of selective deposition rightly (44%), where always saying “no selectivity” gets 25."], "on_the_full_layer": {"the_layer_alone": {"room_above_the_roomiest_site_Å": 2.8, "work_function_eV": 3.11, "dipole_e_Å": 1.47}, "binding": {"value": {"quantity": "adsorption energy of the whole precursor, which is negative where it binds", "eV": {"r²SCAN+rVV10": -0.54, "optB88-vdW": -0.6, "rev-vdW-DF2": -0.43}, "agreement": "The slab's 3 methods with dispersion agree on the sign, and span 0.17 eV, or 31% of r²SCAN+rVV10's value."}, "held_by": "no bond or hydrogen bond, going by distances", "shortest_distances_Å": {"its O to an inhibitor's H": 2.39}, "height_of_its_Ru_above_the_undisturbed_layer's_highest_heavy_atom_Å": 4.0, "bader_charge_of_the_bound_molecule_e": -0.03}, "reactions": [{"sort": "scission of its Ru–CO bond", "equation": "Ru(tmm)(CO)₃ → Ru(tmm)(CO)₂* + CO*"}, {"sort": "scission of one of its C–H bonds", "equation": "Ru(tmm)(CO)₃ → C₇H₅O₃Ru* + H*, by C–H scission", "outcome": "DFT converged a saddle, which in the learned potential leads from the whole precursor to the products.", "doubts": ["Some of these results are doubtful; see the notes after them."], "values": [{"quantity": "energy of the saddle, from the layer and the gas apart", "eV": {"r²SCAN+rVV10": 2.15, "optB88-vdW": 2.18, "rev-vdW-DF2": 2.23}, "agreement": "The slab's 3 methods with dispersion agree on the sign, and span 0.08 eV, or 4% of r²SCAN+rVV10's value."}, {"quantity": "barrier, from the bound precursor to the saddle", "eV": {"r²SCAN+rVV10": 2.69, "optB88-vdW": 2.79, "rev-vdW-DF2": 2.66}, "agreement": "The slab's 3 methods with dispersion span 0.13 eV, or 5% of r²SCAN+rVV10's value."}, {"quantity": "that top less the same reaction's on the clean face, each from its own reactants apart, in its own cell and at its own best site, which needn't be the same one", "eV": {"r²SCAN+rVV10": 7.34, "optB88-vdW": 6.47, "rev-vdW-DF2": 6.84}, "agreement": "The slab's 3 methods with dispersion agree on the sign, and span 0.87 eV, or 12% of r²SCAN+rVV10's value."}, {"quantity": "reaction energy with all the products on the surface, from the layer and the gas apart", "eV": {"r²SCAN+rVV10": 1.05, "optB88-vdW": 0.88, "rev-vdW-DF2": 1.17}, "agreement": "The slab's 3 methods with dispersion agree on the sign, and span 0.29 eV, or 28% of r²SCAN+rVV10's value."}], "states": [{"state": "the reaction's top", "energy_eV": 2.15, "lengths_Å": {"C142–H147": 1.69, "H147–Mo67": 2.1, "C142–Mo87": 2.17}, "height_of_its_Ru_above_the_undisturbed_layer's_highest_heavy_atom_Å": 2.8, "bonded_neighbours_Å": {"Mo67": "H147 2.10, N102 2.17, 10 Mo at 2.65 to 3.17", "Mo87": "H147 1.80, C142 2.17, 10 Mo at 2.66 to 3.26", "C142": "H146 1.09, C143 1.42, Mo87 2.17", "H147": "Mo87 1.80, Mo67 2.10"}, "bader_charges_e": {"Mo67": 0.41, "Mo87": 0.41, "C142": -0.35, "H147": -0.21}, "work_function_eV": 4.15, "dipole_e_Å": 0.58}, {"state": "the products on the surface", "energy_eV": 1.05, "lengths_Å": {"C142–H147": 2.94, "H147–Mo67": 1.85, "C142–Mo87": 2.27}, "height_of_its_Ru_above_the_undisturbed_layer's_highest_heavy_atom_Å": 2.1, "bonded_neighbours_Å": {"Mo67": "H147 1.85, N102 2.25, 10 Mo at 2.72 to 3.23", "Mo87": "H147 1.86, C142 2.27, 10 Mo at 2.65 to 3.26", "C142": "H146 1.22, C143 1.43, Mo86 2.23, Mo87 2.27, Mo68 2.33", "H147": "Mo67 1.85, Mo87 1.86"}, "bader_charges_e": {"Mo67": 0.46, "Mo87": 0.43, "C142": -0.74, "H147": -0.43}, "work_function_eV": 3.5, "dipole_e_Å": 1.13}], "notes_on_the_results": {"doubts": ["The search moved inhibitors by up to 2.3 Å across the face, and the energies include that. No barrier to those moves was calculated, so the layer may block more than this shows."]}}], "not_searched": ["No attack on the inhibitor was searched, since none of the usual sorts suits it and this precursor."], "rates": {"celsius": [150, 250, 350], "gas_pressure_Pa": 10, "log10_collisions_with_a_site_per_second": [4.2, 4.2, 4.1], "the_whole_molecule": {"vibrations": "estimated", "entropy_of_adsorption_J_per_mol_K_at_250_C_and_1_bar": -184, "desorption": {"log10_rate_constant_per_second": {"r²SCAN+rVV10": [12.4, "at once", "at once"], "rev-vdW-DF2": ["at once", "at once", "at once"], "optB88-vdW": [11.7, 12.8, "at once"]}}, "log10_share_of_sites_taken_if_it_did_not_react": {"r²SCAN+rVV10": [-8.2, -9.3, -9.9], "rev-vdW-DF2": [-9.6, -10.3, -10.9], "optB88-vdW": [-7.5, -8.7, -9.5], "spread": [2.1, 1.6, 1.4]}}, "reactions": [{"equation": "Ru(tmm)(CO)₃ → Ru(tmm)(CO)₂* + CO*"}, {"equation": "Ru(tmm)(CO)₃ → C₇H₅O₃Ru* + H*, by C–H scission", "note": "By r²SCAN+rVV10 at 250 °C its H could return within a second, so its rate holds only if that H is carried off.", "vibrations": "estimated", "over_its_transition_state_from_the_bound_molecule": {"log10_prefactor_per_second_at_250_C": 11.5, "log10_rate_constant_per_second": {"r²SCAN+rVV10": [-17.7, -12.1, -8.3], "rev-vdW-DF2": [-17.2, -11.7, -8.0], "optB88-vdW": [-18.7, -13.0, -9.0], "spread": [1.5, 1.3, 1.0]}}, "log10_rate_per_site_per_second_if_it_were_the_only_reaction": {"r²SCAN+rVV10": [-25.9, -21.4, -18.3], "rev-vdW-DF2": [-26.8, -22.1, -18.9], "optB88-vdW": [-26.2, -21.6, -18.5], "spread": [0.9, 0.7, 0.6]}}]}}, "on_the_layer_with_one_molecule_missing": {"the_layer_alone": {"room_above_the_roomiest_site_Å": 3.7, "work_function_eV": 3.27, "dipole_e_Å": 1.34}, "binding": {"doubts": ["Some of these results are doubtful; see the notes after them."], "value": {"quantity": "adsorption energy of the whole precursor, which is negative where it binds", "eV": {"r²SCAN+rVV10": -5.31, "optB88-vdW": -4.54, "rev-vdW-DF2": -4.75}, "agreement": "The slab's 3 methods with dispersion agree on the sign, and span 0.77 eV, or 15% of r²SCAN+rVV10's value."}, "held_by": "bonding of its C to the face's Mo, bonding of its O to the face's Mo, bonding of its Ru to the face's Mo and hydrogen bonding of its O to an inhibitor's H", "shortest_distances_Å": {"its C to the face's Mo": 2.13}, "height_of_its_Ru_above_the_undisturbed_layer's_highest_heavy_atom_Å": 0.1, "bader_charge_of_the_bound_molecule_e": -3.12, "notes_on_the_results": {"doubts": ["It counts as whole here, but has taken so much charge from the surface that it has all but reacted."]}}, "reactions": [{"sort": "scission of its Ru–CO bond", "equation": "Ru(tmm)(CO)₃ → Ru(tmm)(CO)₂* + CO*"}], "not_searched": ["No further reaction was searched, since in the learned potential the precursor reacts freely with the face itself."], "note_on_the_rates": "The bound precursor hardly leaves at these temperatures, so its metal is taken up however slowly it then reacts.", "rates": {"celsius": [150, 250, 350], "gas_pressure_Pa": 10, "log10_collisions_with_a_site_per_second": [4.2, 4.2, 4.1], "the_whole_molecule": {"vibrations": "estimated", "entropy_of_adsorption_J_per_mol_K_at_250_C_and_1_bar": -243, "desorption": {"log10_prefactor_per_second_at_250_C": 20.7, "arrhenius_activation_energy_eV_at_250_C": {"r²SCAN+rVV10": 5.3, "rev-vdW-DF2": 4.74, "optB88-vdW": 4.54}, "log10_rate_constant_per_second": {"r²SCAN+rVV10": [-42.5, -30.4, -22.2], "rev-vdW-DF2": [-35.8, -25.0, -17.7], "optB88-vdW": [-33.4, -23.0, -16.0], "spread": [9.1, 7.4, 6.2]}}, "log10_share_of_sites_taken_if_it_did_not_react": {"r²SCAN+rVV10": [0.0, 0.0, 0.0], "rev-vdW-DF2": [0.0, 0.0, 0.0], "optB88-vdW": [0.0, 0.0, 0.0], "spread": [0.0, 0.0, 0.0]}}, "reactions": [{"equation": "Ru(tmm)(CO)₃ → Ru(tmm)(CO)₂* + CO*"}]}}, "run_times": ["annealing of the layer with the learned potential PET-MAD and D3(BJ), 2 runs (127 to 140 atoms): 355 to 423 s each on 16 vCPUs (AMD EPYC).", "search for the precursor's poses on the layer with the learned potential PET-MAD and D3(BJ), 2 runs (144 to 157 atoms): 502 to 510 s each on 16 vCPUs (AMD EPYC).", "search for the precursor's reaction in the layer with the learned potential PET-MAD and D3(BJ), 3 runs (144 to 157 atoms): 2,184 to 2,435 s each on 16 vCPUs (AMD EPYC, Intel Xeon).", "r²SCAN+rVV10 relaxation of a molecule in the DFT code, with the learned potential PET-MAD choosing the steps (17 atoms): 42 s on 8 vCPUs (AMD EPYC).", "r²SCAN+rVV10 single point of a molecule in the DFT code, with a search for lower electronic states (17 atoms): 45 s on 8 vCPUs (AMD EPYC).", "r²SCAN+rVV10 relaxation, with the learned potential PET-MAD choosing the steps, 14 runs (127 to 157 atoms): 128 to 1,364 s each on 16 vCPUs (AMD EPYC, Intel Xeon).", "anneals by molecular dynamics, and relaxations with a learned potential, and not DFT, 7 runs (144 to 157 atoms): 66 to 197 s each on one shared H100.", "r²SCAN+rVV10 single point, with a search for lower electronic states, 11 runs (127 to 157 atoms): 803 to 3,897 s each on 16 vCPUs (AMD EPYC, Intel Xeon).", "r²SCAN+rVV10 search for a saddle in the DFT code, with the learned potential PET-MAD choosing the steps, 5 runs (144 to 157 atoms): 1,058 to 6,640 s each on 16 vCPUs (Intel Xeon).", "r²SCAN+rVV10 held relaxation, with the learned potential PET-MAD choosing the steps (157 atoms): 884 s on 16 vCPUs (Intel Xeon).", "rev-vdW-DF2 single point, with a search for lower electronic states, 11 runs (127 to 157 atoms): 482 to 1,761 s each on 16 vCPUs (AMD EPYC, Intel Xeon).", "optB88-vdW single point, with a search for lower electronic states, 11 runs (127 to 157 atoms): 411 to 3,356 s each on 16 vCPUs (AMD EPYC, Intel Xeon).", "rev-vdW-DF2 single point of a molecule in the DFT code, with a search for lower electronic states (17 atoms): 36 s on 8 vCPUs (AMD EPYC).", "optB88-vdW single point of a molecule in the DFT code, with a search for lower electronic states (17 atoms): 38 s on 8 vCPUs (AMD EPYC)."]}